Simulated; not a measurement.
{"formula": "LiEuAsS3", "space_group": "P2_1/c", "property": "magnetic ground state among collinear orders", "method": {"name": "r²SCAN", "program": "dft", "known_error": "On compounds whose moments are Eu's in our tests, it told rightly whether a magnet has a net moment or is an antiferromagnet in 40 of 65, gave a net moment to 25 of the 51 antiferromagnets, and gave moments to all 6 that have no magnetic order. Its competing phases and elements may have used one too. Put on one zero, their energies agreed within 0.13 meV per atom in nine of ten, but about one magnetic run in fifty ended in another state."}, "notes": ["The moments are spins alone, and a site's is that within a sphere whose radius is about 0.4 of its atom's shortest bond.", "The polarisation is averaged over about 0.1 eV.", "r²SCAN can make the volume of a compound of divalent Eu 5% too small.", "r²SCAN can choose the wrong magnetic order in a metal."], "caution": "Some of these results are doubtful; see the notes after them.", "structure": {"cell": {"a": 5.705, "b": 13.14, "c": 7.166, "beta": 104.78}, "sites": [["Li", "4e", 0.2113, 0.2069, 0.4304], ["Eu", "4e", 0.1718, 0.5803, 0.7657], ["As", "4e", 0.3766, 0.5966, 0.3346], ["S", "4e", 0.2149, 0.1275, 0.116], ["S", "4e", 0.2428, 0.7148, 0.106], ["S", "4e", 0.3019, 0.045, 0.6433]], "relaxed_in": "r²SCAN", "starting_structure": "a measured one from the Crystallography Open Database"}, "values": {"magnetic_order": "ferromagnetic", "kind_of_order_is_decided_in_this_method": false, "net_moment_μB_per_formula_unit": 6.99, "magnetisation_T": 0.63, "site_moments_μB": {"Eu": 6.79}, "list_of_orders": [{"order": "spins opposed in none of the Eu–Eu pairs at 4.36 Å, none at 4.79 Å, all at 4.83 Å, all at 5.70 Å and none at 5.72 Å", "energy_meV_per_magnetic_atom": -0.4}, {"order": "spins opposed in none of the Eu–Eu pairs at 4.36 Å, all at 4.79 Å, none at 4.83 Å, all at 5.70 Å and half at 5.72 Å", "energy_meV_per_magnetic_atom": -0.3}, {"order": "spins opposed in none of the Eu–Eu pairs at 4.36 Å, none at 4.79 Å, all at 4.83 Å, all at 5.70 Å and all at 5.72 Å", "energy_meV_per_magnetic_atom": -0.2}, {"order": "spins opposed in all of the Eu–Eu pairs at 4.36 Å, all at 4.79 Å, none at 4.83 Å, all at 5.70 Å and none at 5.72 Å", "energy_meV_per_magnetic_atom": -0.2}, {"order": "parallel spins", "energy_meV_per_magnetic_atom": 0}]}, "ground_state": {"method": "r²SCAN", "program": "dft", "energy_above_hull_meV_per_atom": 25}, "notes_on_the_results": {"notes": ["By their coarse meshes of k-points, the list's energies can be several meV off.", "The magnetic order is undecided, since the lowest states are too close to rank with confidence. One of them has opposed spins and no net moment, and the values are for another. The pairs that S bridges at over 140° are Eu–S–Eu at 5.70 Å (149°) and 5.72 Å (148°).", "No state is clearly lower than this one, of those found from 13 collinear starts. The list's distances and energies, per Eu, are from rougher runs with fewer k-points, on the structure relaxed from parallel spins. With the full k-points, and relaxed only where that promised a gain, the best other state lies 0.5 meV per Eu lower. That is so slight that parallel spins are shown by convention. The list leaves out further states, from +0.1 up.", "It isn't a half-metal: the minority spin has a gap of 2.00 eV, but the Fermi level lies 0.11 eV above it. r²SCAN puts europium's filled 4f states too high, which often closes a gap, and then makes its magnetic order and spin polarisation unreliable. In that functional the crystal's electrons nearly fill whole bands, so the real one may well be a semiconductor."]}}